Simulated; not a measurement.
{"formula": "La3RhSn3Ge2", "space_group": "P-62m", "property": "orbital make-up of the electronic states", "method": {"name": "r²SCAN, with Löwdin's projections of the states", "program": "our DFT code", "known_error": "In our tests on 61 crystals, our DFT code and VASP agreed within 0.05 eV on a centre and 1 point on a share nine times in ten, but another choice of orbitals often changes a share by 10 to 60% of itself, and typically moves a centre by 0.1 eV, or by 0.3 for an early metal's d and 0.7 for a metal's p."}, "notes": ["Our DFT code projects the states on free atoms' orbitals, made orthogonal by Löwdin's method, and our own script averages over energy, so counts and shares are approximate.", "A shell's centre is the mean energy of the middle 80% of its filled states, over all its element's atoms, and its marks are the means around their 10% and 90% points. Its count includes its share of the bonds, so a formally empty shell has one too.", "Energies are from the Fermi level, and states are counted down to −12 eV, or −17 for La 5d, Sn 5s, Sn 5p, Ge 4s and Ge 4p. A shell may have gaps between its marks, so its centre is a mean and needn't be a level. Weight in a distant band can pull a mark far out, and the centre too.", "Densities of states are of both spins, and are converged to about 5%, except beside narrow peaks and in dips. Those at the Fermi level are averaged over about 0.1 eV, so beside a steep edge they take in its tail.", "The rest of the states lies in shells that aren't named, such as most elements' outer s, or in no orbital, as between the atoms. Most metals' empty p shells aren't projected on, so their neighbours' counts and shares take in part of that weight.", "The d shell of La is wide enough to take in part of the neighbours' states, so its weight in the filled states and at the Fermi level can be too high.", "The f shell of La is empty in the free atom, so its count is mixed in from other states, and its weight in the filled states and at the Fermi level depends much on the projection.", "These states are calculated without spin–orbit coupling, which would split Sn 5p."], "structure": {"cell": {"a": 7.695, "c": 4.416}, "sites": [["La", "3f", 0.4037, 0, 0], ["Rh", "1a", 0, 0, 0], ["Sn", "3g", 0.7656, 0, 0.5], ["Ge", "2d", "1/3", "2/3", 0.5]], "relaxed_in": "r²SCAN", "starting_structure": "a calculated one from the Alexandria database"}, "values": {"filled_shells": {"La 5d": {"electrons_per_atom": 2.2, "centre_eV": -2.56, "lower_mark_eV": -7.8, "upper_mark_eV": -0.4}, "La 4f": {"electrons_per_atom": 0.2, "centre_eV": -1.77, "lower_mark_eV": -4.9, "upper_mark_eV": -0.2}, "Rh 4d": {"electrons_per_atom": 8.4, "centre_eV": -2.63, "lower_mark_eV": -4.0, "upper_mark_eV": -1.3}, "Sn 5s": {"electrons_per_atom": 1.4, "centre_eV": -7.56, "lower_mark_eV": -9.8, "upper_mark_eV": -2.7}, "Sn 5p": {"electrons_per_atom": 2.5, "centre_eV": -3.11, "lower_mark_eV": -7.0, "upper_mark_eV": -0.9}, "Ge 4s": {"electrons_per_atom": 1.4, "centre_eV": -8.37, "lower_mark_eV": -9.7, "upper_mark_eV": -4.1}, "Ge 4p": {"electrons_per_atom": 2.7, "centre_eV": -2.48, "lower_mark_eV": -5.3, "upper_mark_eV": -1.1}}, "states_at_the_fermi_level_per_eV_per_atom": 0.74, "mean_states_per_eV_per_atom_in_ranges_from_the_fermi_level": {"−1.5 to 0 eV": 0.48, "−0.3 to 0 eV": 0.52, "0 to 0.3 eV": 0.75, "0 to 1.5 eV": 0.77}, "shares_at_the_fermi_level_percent": {"La 5d": 35, "Rh 4d": 17, "Ge 4p": 15, "Sn 5p": 15, "Sn 5s": 6, "La 4f": 5, "Ge 4s": 1, "the rest": 5}, "states_at_the_fermi_level_per_eV_per_atom_of_its_element": {"La 5d": 0.77, "La 4f": 0.11, "Rh 4d": 1.12, "Sn 5s": 0.14, "Sn 5p": 0.33, "Ge 4s": 0.048, "Ge 4p": 0.51}}, "ground_state": {"method": "r²SCAN", "program": "our DFT code", "energy_above_hull_meV_per_atom": 77, "magnetic_order": "none"}, "notes_on_the_results": {"notes": ["Within 1.5 eV of the Fermi level the density of states, per eV and atom and averaged over about 0.1 eV, is highest (1.06) at +1.00 eV. Within 1.5 eV of the Fermi level it is lowest (0.25) at −1.05 eV."]}, "run_times": {"this_property": ["Our DFT code, r²SCAN single point with density of states (9 atoms, 288 k-points, 1,500-point k-mesh for the density of states): 29 s on 16 vCPUs (AMD EPYC)."]}}